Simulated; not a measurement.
{"formula": "Ni3VSe2S2", "space_group": "Cmm2", "property": "band gap", "method": {"name": "HSE06, without phonons or spin–orbit coupling", "program": "dft", "known_error": "In our tests on 44 magnetic insulators of 3d metals, HSE06 missed the measured gap, mostly an edge of absorption, by 0.7 eV on average, and was usually too wide."}, "notes": ["HSE06 can open a false gap in a magnetic chalcogenide, pnictide or intermetallic compound of V, Cr, Fe, Co or Ni that is really a metal, or make a real gap far too wide: in one of our tests three times the measured one.", "Coordinates of k are in the reciprocal axes of the conventional cell.", "The remaining notes are on the crystal's structure and ground state.", "Without a U, r²SCAN can turn an insulating sulfide or selenide with moments into a metal, as r²SCAN did GaV₄S₈ in our tests, though most such metals had no gap in HSE06 either.", "r²SCAN can give a metal moments that are too large, or that the real one lacks, and can choose the wrong order."], "caution": "Some of these results are doubtful; see the notes after them.", "values": {"band_gap_eV": 1.37, "gap_type": "direct", "valence_top_at": "zone-boundary point k = (0, 0, 0.5)", "conduction_bottom_at": "zone-boundary point k = (0, 0, 0.5)", "least_direct_gap_eV": 1.37, "sizes_of_the_largest_moments_within_atomic_spheres_μB": {"Ni": 0.94, "V": 0.13}}, "structure": {"cell": {"a": 7.618, "b": 7.479, "c": 5.331}, "sites": [["Ni", "2a", 0, 0, 0], ["Ni", "4c", 0.25, 0.25, 0.4758], ["V", "2a", 0, 0, 0.4919], ["Se", "4e", 0, 0.2566, 0.741], ["S", "4d", 0.2342, 0, 0.2506]], "relaxed_in": "r²SCAN", "starting_structure": "a calculated one from the Open Quantum Materials Database"}, "ground_state": {"method": "r²SCAN", "program": "dft", "energy_above_hull_meV_per_atom": 21, "band_gap_eV": 0.0, "magnetic_order": "ferromagnetic"}, "notes_on_the_results": {"notes": ["Both edges belong to the minority spin.", "The conduction bands are as low at a point near k = (0.67, 0.33, 0), to within 0.01 eV.", "HSE06's state is the lower of two that were found with the d or f orbitals filled differently, by 19 meV per atom.", "The structure was relaxed as a metal's, since r²SCAN leaves it no gap."]}, "run_times": {"this_property": ["HSE06 single point with band energies (8 atoms, 108 k-points, bands at 11 k-points, spin-polarised): 1.9 min on 16 vCPUs (AMD EPYC).", "PBEsol+U single point (8 atoms, 3×3×3 k-mesh, spin-polarised): 59 s on 4 vCPUs (AMD EPYC).", "PBEsol+U search for the lowest filling of the orbitals (8 atoms, 3×3×3 k-mesh, spin-polarised, light settings): 2.8 min on 4 vCPUs (AMD EPYC).", "PBEsol+U single point (8 atoms, 3×3×3 k-mesh, spin-polarised): 14 s on 4 vCPUs (AMD EPYC).", "HSE06 single point with band energies, 2 runs (8 atoms, 108 k-points, spin-polarised): 9.7 min (bands at 8 k-points) and 12 min (bands at 11 k-points) on 16 vCPUs (AMD EPYC).", "Together these used 6.5 vCPU-hours."]}}